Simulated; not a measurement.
{"molecule": "Ge(hmds)(OH)", "what": "The cross section and rate for the ionisation of (bis(trimethylsilyl)amido)(hydroxo)germanium by electrons, with its polarisability, in the gas", "formula": "C6H19GeNOSi2", "ligands": {"hmds": "bis(trimethylsilyl)amido", "OH": "hydroxo"}, "about": "Each species is calculated as one molecule in vacuum, in its lowest form found. Molecules are chosen to fill series, and some have never been made.", "series": ["The ions of Ge(OH)X, in the gas", "The ions of Ge(hmds)X, in the gas", "The ions of Ge(hmds)₂₋ₙ(OH)ₙ, in the gas"], "method": {"structure": "The lowest form found of the neutral, a singlet, from starts that the learned potential OrbMol-v2 proposed. It was relaxed in ωB97X-D3(BJ), in PySCF.", "cross_section": "The binary-encounter-Bethe (BEB) model of Kim and Rudd (Phys. Rev. A 50, 3954), a formula with no fitted constant, on the binding and kinetic energies of Hartree–Fock orbitals from PySCF 2.15.1. Those are in def2-TZVP. The level with the largest share (90%) of the orbital that ωB97X-D3(BJ)'s ion lacks is moved to ωB97M-V's vertical ionisation energy, as is any that lies above that, and the others keep Hartree–Fock's energies, which are often too deep. The rates depend strongly on those levels, so they're rougher than the peak. It's the total over all the ions that a collision gives, but leaves out excitation followed by autoionisation. Orbitals of like energies are listed together. Atoms beyond Ne have that basis uncontracted, and SBKJC core potentials, after Huo and Kim (Chem. Phys. Lett. 319, 576). Ionisation from those cores is left out.", "on_G₀W₀'s_levels": "The same sum, on ωB97X-D3(BJ)'s orbitals in that basis, with their binding energies from PySCF's G₀W₀ (density-fitted, by analytic continuation), and with no level moved. Each estimates a band of the photoelectron spectrum, without spin–orbit coupling, though beyond about 20 eV a real band often breaks up into satellites. Levels that DFT puts deeper than 40 eV only keep DFT's energies, and are marked so. A level's make-up is Löwdin's, in the free atoms' orbitals.", "dipole_and_polarisability": "ωB97M-V without its VV10 term, in PySCF, with all electrons in x2c-TZVPPall and diffuse functions. The polarisability is the electronic part alone, from the dipole in small static fields."}, "checks_against_measurements": ["On 13 measured peak cross sections of main-group molecules (etchants, CO2 and halides of Si, Ga, Ge and Sn), BEB on Hartree–Fock's levels is off by a mean of 1.54 Å² (20.6%), and it misses the limits that were set beforehand (20% in values, 50% in their differences, and 85% of those with the right sign). Its mean signed error is -9.8%, and its largest is 3.71 Å². Its differences between related molecules are 38% off, and 10 of the 11 that are clearly not zero have the right sign. On those 13, BEB on G₀W₀'s levels is off by 22.7%, and misses the limits too. On 7 more (alcohols, oxides of nitrogen and C2H2), which are too few to judge, the two are off by 12.5% and 20.6%, or 16.1% and 19.5% with a rough value for SiMe4.", "The rates, and the cross sections away from the peak, aren't checked.", "On 240 measured photoelectron bands up to 20 eV, of 50 small closed-shell molecules with no metal (matched in order), G₀W₀ is off by a mean of 0.24 eV (1.6%) and at most 1.0 eV, which passes the limit of 3% that was set beforehand. On 58 measured first bands of closed shells, many with heavy atoms, G₀W₀ is off by a mean of 0.15 eV (1.3%) and at most 0.5 eV, which passes the limit of 3% that was set beforehand. Radicals' aren't checked.", "On 16 measured polarisabilities (of hydrides, halides, three metallocenes and OsO4), ωB97M-V is off by a mean of 0.31 Å³ (3.6%), which passes the limit of 6% that was set beforehand, as do its trends. It had no case like this one, so this counts as unchecked."], "vertical_ionisation_energy_eV": {"ωB97M-V": 8.82, "PBE0-D3(BJ)": 8.46, "r²SCAN-D4": 8.26, "B2GP-PLYP-D3(BJ)": 8.91}, "Hartree–Fock_orbitals_[binding_eV,kinetic_eV,electrons]": [[9.5, 27.3, 2, "moved to the ionisation energy"], [10.2, 36.1, 2], [11.3, 30.1, 2], [11.6, 29.3, 4], [12.5, 31.7, 2], [12.9, 33.8, 2], [13.3, 47.2, 2], [13.8, 36.5, 2], [14.1, 28.3, 4], [14.4, 27.5, 6], [14.7, 27.2, 4], [15.1, 24.4, 4], [15.4, 24.9, 4], [15.6, 29.8, 2], [16.0, 26.8, 2], [16.8, 35.5, 2], [18.0, 24.9, 2], [19.4, 34.8, 2], [24.9, 33.0, 8], [26.0, 29.8, 4], [29.9, 43.7, 2], [35.6, 70.7, 2], [304.5, 435.9, 12], [422.3, 601.9, 2], [559.0, 794.5, 2]], "BEB_cross_section_Å²": {"10 eV": 0.234, "12 eV": 0.99, "15 eV": 3.47, "20 eV": 10.5, "30 eV": 20.4, "50 eV": 28.5, "70 eV": 30.1, "100 eV": 29.1, "200 eV": 22.8, "500 eV": 13.3, "1000 eV": 7.99}, "its_peak": {"eV": 72, "Å²": 30.1}, "BEB_rate_coefficient_for_Maxwellian_electrons_m³_per_s": {"kT = 2 eV": {"value": 6.4e-16, "with_the_methods'_highest_and_lowest_ionisation_energies": [6.3e-16, 7.8e-16]}, "kT = 3 eV": {"value": 5.4e-15, "with_the_methods'_highest_and_lowest_ionisation_energies": [5.3e-15, 5.9e-15]}, "kT = 5 eV": {"value": 3.7e-14, "with_the_methods'_highest_and_lowest_ionisation_energies": [3.7e-14, 3.9e-14]}, "kT = 10 eV": {"value": 2e-13, "with_the_methods'_highest_and_lowest_ionisation_energies": [2e-13, 2.1e-13]}}, "on_G₀W₀'s_levels": {"G₀W₀_levels_[binding_eV,kinetic_eV,electrons,make-up]": [[9.0, 32.3, 2, "27% Ge 4s, 27% Ge 4p"], [9.3, 37.7, 2, "46% N 2p, 33% C 2p"], [10.5, 31.2, 2, "64% C 2p"], [10.7, 30.6, 4, "64% C 2p"], [11.4, 41.1, 2, "37% O 2p, 30% C 2p"], [11.7, 36.4, 2, "32% N 2p, 32% C 2p"], [11.8, 39.1, 2, "31% O 2p, 24% C 2p"], [12.5, 39.7, 2, "28% O 2p, 26% C 2p"], [13.2, 28.5, 4, "56% C 2p, 38% H 1s"], [13.6, 27.3, 6, "56% C 2p, 35% H 1s"], [13.6, 30.5, 2, "50% C 2p, 31% H 1s"], [13.7, 26.5, 2, "57% C 2p, 35% H 1s"], [14.2, 24.8, 4, "56% C 2p, 32% H 1s"], [14.4, 25.1, 2, "55% C 2p, 32% H 1s"], [14.4, 27.0, 4, "48% C 2p, 26% H 1s"], [14.9, 24.5, 2, "52% C 2p, 26% H 1s"], [15.4, 34.5, 2, "32% C 2p, 24% O 2p"], [16.3, 24.9, 2, "34% N 2p, 27% C 2p"], [17.5, 32.9, 2, "37% O 2p, 24% Ge 4s"], [21.8, 33.8, 8, "51% C 2s, 37% H 1s"], [22.7, 30.4, 4, "46% C 2s, 32% H 1s"], [24.9, 42.7, 2, "56% N 2s"], [30.2, 70.7, 2, "72% O 2s"], [278.6, 435.5, 12, "99% C 1s", "DFT's"], [391.1, 601.4, 2, "100% N 1s", "DFT's"], [522.6, 793.8, 2, "100% O 1s", "DFT's"]], "BEB_cross_section_Å²": {"10 eV": 0.266, "12 eV": 1.47, "15 eV": 5.21, "20 eV": 13.4, "30 eV": 24.5, "50 eV": 32.9, "70 eV": 34.3, "100 eV": 32.9, "200 eV": 25.5, "500 eV": 14.7, "1000 eV": 8.82}, "its_peak": {"eV": 69, "Å²": 34.3}, "BEB_rate_coefficient_for_Maxwellian_electrons_m³_per_s": {"kT = 2 eV": 8.9e-16, "kT = 3 eV": 7.3e-15, "kT = 5 eV": 4.8e-14, "kT = 10 eV": 2.5e-13}, "agreement": "Its first level, at 9.02 eV, is 2% above ωB97M-V's vertical ionisation energy. Its peak is 14% above that on Hartree–Fock's levels, and its rate at kT = 3 eV is 35% above theirs."}, "in_ωB97M-V": {"dipole_moment_D": 1.09, "mean_polarisability_Å³": 24.4}, "atoms_in_ωB97X-D3(BJ)_Å": "Ge 0.000 0.000 0.000; C 0.369 -4.278 0.081; Si 0.883 -2.728 0.999; C -0.529 -2.284 2.155; C 2.368 -3.069 2.087; N 1.157 -1.421 -0.133; Si 2.345 -1.550 -1.430; C 3.602 -2.900 -1.073; C 1.490 -1.977 -3.034; C 3.350 0.020 -1.574; H -0.569 -4.097 -0.469; H 0.191 -5.103 0.790; H 1.122 -4.616 -0.646; H -1.481 -2.116 1.629; H -0.316 -1.390 2.761; H -0.677 -3.130 2.848; H 2.760 -2.132 2.513; H 3.187 -3.573 1.558; H 2.062 -3.716 2.925; H 4.247 -2.641 -0.220; H 4.250 -2.980 -1.962; H 3.170 -3.894 -0.893; H 2.220 -2.073 -3.853; H 0.763 -1.197 -3.303; H 0.955 -2.937 -2.944; H 2.740 0.872 -1.899; H 4.163 -0.129 -2.304; H 3.815 0.266 -0.605; O 0.318 0.728 -1.626; H -0.195 1.534 -1.754", "run_times": ["ωB97X-D3(BJ) relaxations of a neutral species, with its vibrations, and its single points in four functionals and with spin–orbit coupling, and its ions at that structure, its Hartree–Fock orbitals and its dipole in small fields, in PySCF (30 atoms): 2,158 s on 16 vCPUs (Intel Xeon).", "ωB97X-D3(BJ) single points of a neutral and its cation, with the neutral's Hartree–Fock orbitals and G0W0 levels, in PySCF (30 atoms): 516 s on 16 vCPUs (AMD EPYC)."]}